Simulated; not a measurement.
{"formula": "Bi2NiHfO6", "space_group": "P2_1/c", "property": "refractive index and optical absorption", "method": {"name": "r²SCAN+U by independent particles, moved to HSE06's gap, without excitons, local fields, phonons or spin–orbit coupling", "program": "dft", "known_error": "We have no test on magnets, and in our tests on 54 other crystals with direct gaps over 1.2 eV, it missed the refractive index measured below the gap by 3% on average."}, "notes": ["In a magnet one shift for all transitions is crude, and those within an ion's own shell, which colour many such crystals, are missing. If p, d or f levels of Bi form a band edge, spin–orbit coupling mixes them, which can brighten a weak or forbidden transition, though not one that parity forbids, and can shrink the spread between polarisations.", "Spin–orbit coupling, which is left out, narrows the band gap by an estimated 0.58 eV, and may move the onsets by as much.", "The onsets share the error of HSE06's gap. In our tests on 44 magnetic insulators of 3d metals, HSE06 missed the measured gap, mostly an edge of absorption, by 0.7 eV on average, and was usually too wide.", "The remaining notes are on the crystal's structure and ground state.", "In our tests on oxides of divalent Mn or Ni, the gap in r²SCAN with a U was mostly too narrow, by up to 1.8 eV.", "With spin–orbit coupling a gap in r²SCAN+U is usually too narrow, so it needn't be nearer the real one than the gap without.", "r²SCAN+U can choose the wrong magnetic order, or give one to a crystal that really has none."], "caution": "The crystal's structure or ground state is in some doubt; see the notes after the results.", "values": {"refractive_index_at_long_wavelengths": 2.4, "electronic_permittivity": 5.75, "refractive_index_at_589_nm": 2.49, "refractive_index_at_589_nm_by_polarisation": {"along b": 2.47, "nearly perpendicular to the ab plane": 2.49, "at 10° from a": 2.52}, "birefringence_at_long_wavelengths": 0.044, "birefringence_at_589_nm": 0.048, "abbe_number": 20, "onset_of_direct_absorption_at_1_per_μm_eV": 3.98, "onset_above_band_gap_eV": 0.08, "onset_of_direct_absorption_at_10_per_μm_eV": 4.29, "direct_absorption_at_589_nm_per_μm": 0, "efficiency_of_an_ideal_solar_cell_0.5_μm_thick_by_direct_absorption_percent": 0.0}, "structure": {"cell": {"a": 5.515, "b": 5.839, "c": 9.637, "beta": 124.35}, "sites": [["Bi", "4e", 0.2409, 0.0439, 0.7513], ["Ni", "2a", 0, 0, 0], ["Hf", "2d", 0.5, 0, 0.5], ["O", "4e", 0.1344, 0.1881, 0.4481], ["O", "4e", 0.2666, 0.6948, 0.4471], ["O", "4e", 0.3629, 0.0338, 0.2497]], "relaxed_in": "r²SCAN+U (U = 2.4 eV on Ni)", "starting_structure": "a calculated one from the Alexandria database"}, "ground_state": {"method": "r²SCAN+U", "program": "dft", "energy_above_hull_meV_per_atom": 67, "magnetic_order": "antiferromagnetic"}, "notes_on_the_results": {"notes": ["Every transition is moved up by 0.66 eV, which makes the least direct gap 3.90 eV, as in HSE06. That is also its band gap.", "The transition across r²SCAN+U's least direct gap is forbidden or nearly so: its Kane energy 2|p|²/m is under 0.01 eV. The first transition at that point whose mean Kane energy is 1 eV or more lies 0.05 eV higher.", "Some polarisation reaches 1 per μm at 3.94 eV, and at 4.24 eV all of them do, a spread of 0.30 eV. The first polarisation lies nearly perpendicular to the bc plane and the last along b, 90° apart.", "Up to 11 eV, the mean ε₂, smoothed by 0.1 eV, has a peak of 9.3 at 7.3 eV.", "The remaining notes are on the crystal's structure and ground state.", "The ground state's band edges weren't searched for again with spin–orbit coupling, so its gap with that may be too wide."]}, "run_times": {"this_property": ["HSE06 single point with band energies (40 atoms, 12 k-points, bands at 6 k-points, spin-polarised): 66 s on 32 vCPUs (AMD EPYC).", "r²SCAN+U single point with independent-particle optics (40 atoms, 80 k-points, 373 bands, k·p interpolation between the k-points, spin-polarised): 4.5 min on 16 vCPUs (AMD EPYC).", "r²SCAN+U single point with independent-particle optics (40 atoms, 80 k-points, 1 k-point for the optics, 101 empty bands, spin-polarised): 1.7 min on 16 vCPUs (AMD EPYC).", "Together these used 2.2 vCPU-hours."]}}